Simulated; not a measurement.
{"property": "hyperfine couplings of a paramagnetic defect, as ESR and ENDOR would see them", "host": "wurtzite AlN", "formula": "AlN", "defect": "Be on a site of Al next to Hf on a site of Al", "symbol": "Be_Al–Hf_Al", "charge": 1, "spin_S": "1/2", "method": "Every coupling is calculated by DFT, and not measured, in the plane-wave PAW program VASP 6.6.1 (a patched build), with the tensors as in Szász, Hornos, Marsman and Gali (Phys. Rev. B 88, 075202). Each is under its method's name: the screened hybrid HSE06; DD-PBE0, an unscreened hybrid with a share of 1/ε∞ = 0.236 of exact exchange (with ε∞ from r²SCAN in our DFT code); the meta-GGA r²SCAN; or the GGA PBEsol. With less exact exchange a trapped carrier tends to spread further. The cell has 160 sites, on r²SCAN's lattice from our DFT code, with the Γ point alone, a cutoff of 400 eV and the PAW files Al_GW, Be_sv, Hf_sv and N. The starting structure and the spin came from an earlier search over sites, shapes and spins, in r²SCAN and HSE06 in our DFT code. HSE06 relaxed it at that spin, aiming at forces under 0.05 eV/Å. Each method was then made self-consistent at that one structure and spin, from HSE06's orbitals. To show the one k-point's error, which is probably smaller in the hybrids, PBEsol was also run on a 2×2×2 Monkhorst–Pack mesh. The contact term includes VASP's perturbative term for the core's polarisation at N, which VASP finds with a GGA's potential in every method. It leaves out the frozen core's polarisation at Al and Hf. No quadrupole coupling is given for Hf, as the field gradient there depends too much on the PAW file or on spin–orbit coupling. The calculation is scalar-relativistic, with no spin–orbit coupling, and so has no g shift and no orbital term. It has no vibrations either. Nuclear spins, moments and abundances are from EasySpin's table, after Stone (IAEA INDC(NDS)-0658 and 0650).", "lab_check": "For nuclei other than transition-metal guests' own, the method passed its check against 73 measured couplings of 45 centres: HSE06's median error in a coupling's size was 7%, with 65 within 30%. DD-PBE0's was 7%, r²SCAN's 10% and PBEsol's 19%. HSE06's median error in 16 measured quadrupole couplings' sizes was 8%, and 58 of 71 centres had the point group of their source's model. Signs weren't checked, and many of the measured values were read from abstracts or from others' tables. Another 8 measured centres have no finished calculation.", "known_error": "In tests in HSE06 on a few centres, the largest coupling of the atom with the most spin changed by up to 7% in a cell twice as large (5 centres, in SiC, AlN, Si₃N₄ and HfO₂), by up to 3% with a higher cutoff and finer grids (9 centres), and by under 1% when relaxed further (10). In the first two of those tests, weaker couplings changed by up to 11% and 6%. All of those were at the Γ point. For five more centres in smaller cells of InGaZnO₄, In₂O₃ and ZnO, three of them at a mean-value point, the higher cutoff and finer grids changed none by over 4%. In narrower gaps the spin reaches further, and the errors are larger: for Se⁺ in Si, in PBEsol, 512 sites on a mesh changed the nearest Si's coupling by about 20%, and a weaker one by over a factor of two. Each PAW file was tested on a few small radicals or free ions, against all-electron X2C in PySCF in the same functional, with the coupling's operator by our own code. Each isotope below has VASP's error in a for the worst test with s-like spin, and for the worst with pure p or d spin, whose a comes from polarisation alone, where there was such a test. Those errors are percentages of the all-electron HSE06 value, and a positive one lies on the side away from zero. With p or d spin, much of r²SCAN's and PBEsol's difference from HSE06 in a is this error in the core's treatment, so b and the atoms' spins compare the functionals more fairly. The field gradients weren't tested in that way. Quadrupole couplings of B, Zn, Ga, Ge and In may be somewhat off. Searching 61 defects again, with three times the random moves, found a lower state at 7 of their 183 stable charges (4%).", "definitions": "Couplings are for H = S·A·I, with the state's whole spin S, and include the sign of the isotope's magnetic moment. The isotropic part a is the contact term. The axial part b is half of the dipolar principal value of largest size, so an axial tensor has a + 2b along its axis and a − b across it. At g = 2, 28.0 MHz splits a line by 1 mT. Vzz is the electric field gradient's principal value of largest size, and η is |Vxx − Vyy|/|Vzz|. In the methods other than HSE06, b and Vzz are from the principal values whose axes lie nearest to HSE06's. An atom's spin is the net spin, in electrons, of all the space that is nearer to it than to any other atom, so a vacancy's is shared among its neighbours. The parts by angular momentum are those within its PAW sphere, which misses much of a diffuse orbital and can take in some of a neighbour's. Places are in Å from the defect's middle. They and the axes are in the Cartesian frame of the primitive cell below. A small v is a vacancy.", "notes": ["The quadrupole coupling of Al may be somewhat too small, through its PAW file.", "The quadrupole coupling of Be may be somewhat too large, through its PAW file.", "In r²SCAN the a of Be is a little rough. "], "structure_in_HSE06": {"in_words": "One Be lies 0.46 Å from a 4-fold site of Al, with 3 N at 1.68 to 1.72 Å. One Hf lies on a 4-fold site of Al, with 5 N at 2.01 to 2.92 Å. Those two atoms are 3.15 Å apart.", "atoms_as_element_x_y_z_spin": ["Be -1.56 0.00 -0.18 0.01", "Hf 1.56 0.00 0.18 0.00", "N -3.00 -0.86 -0.32 0.02", "N -0.13 -0.93 -0.37 0.02", "N -1.48 1.71 -0.32 0.02", "N 1.62 1.94 -0.37 0.00", "N 3.27 -0.95 -0.36 0.00", "N 1.62 0.00 2.23 0.00", "N -1.49 0.00 2.42 0.77"]}, "spin_on_all_atoms_by_element": {"HSE06": {"Al": 0.01, "Be": 0.01, "Hf": 0.0, "N": 0.99}, "DD-PBE0": {"Al": 0.01, "Be": 0.01, "Hf": 0.0, "N": 0.99}, "r²SCAN": {"Al": 0.0, "Be": 0.0, "Hf": 0.0, "N": 0.99}, "PBEsol": {"Al": 0.02, "Be": 0.01, "Hf": 0.0, "N": 0.97}, "PBEsol on the mesh": {"Al": 0.02, "Be": 0.01, "Hf": 0.0, "N": 0.97}}, "isotopes": {"⁹Be": {"I": "3/2", "γ/2π_MHz/T": -5.983, "Q_barn": 0.0529, "natural_abundance_percent": 100.0, "tests_on_radicals": {"with s-like spin": {"all_electron_a_in_HSE06_MHz": -180, "VASP's_error_percent": {"HSE06": 0, "r²SCAN": -8, "PBEsol": 1}}, "VASP's_error_in_b_in_HSE06_percent": -4}}, "¹⁷⁷Hf": {"I": "7/2", "γ/2π_MHz/T": 1.728, "Q_barn": 3.37, "natural_abundance_percent": 18.6, "tests_on_radicals": {"with pure d spin": "none", "with s-like spin": {"all_electron_a_in_HSE06_MHz": 511, "VASP's_error_percent": {"HSE06": 10, "r²SCAN": 10, "PBEsol": 12}}, "VASP's_error_in_b_in_HSE06_percent": -7}}, "¹⁴N": {"I": "1", "γ/2π_MHz/T": 3.078, "Q_barn": 0.02044, "natural_abundance_percent": 99.632, "tests_on_radicals": {"with s-like spin": {"all_electron_a_in_HSE06_MHz": 127, "VASP's_error_percent": {"HSE06": 2, "r²SCAN": 13, "PBEsol": 5}}, "with pure p spin": {"all_electron_a_in_HSE06_MHz": 26.2, "VASP's_error_percent": {"HSE06": 6, "r²SCAN": 67, "PBEsol": 22}}, "VASP's_error_in_b_in_HSE06_percent": 3}}, "²⁷Al": {"I": "5/2", "γ/2π_MHz/T": 11.103, "Q_barn": 0.1466, "natural_abundance_percent": 100.0, "tests_on_radicals": {"with s-like spin": {"all_electron_a_in_HSE06_MHz": 640, "VASP's_error_percent": {"HSE06": -1, "r²SCAN": -5, "PBEsol": 0}}, "with pure p spin": {"all_electron_a_in_HSE06_MHz": -118, "VASP's_error_percent": {"HSE06": 4, "r²SCAN": 11, "PBEsol": -4}}, "VASP's_error_in_b_in_HSE06_percent": 0}}}, "about_the_shells": "No symmetry was imposed on the runs. The approximate point group has those of the crystal's operations that keep the nearby atoms within 0.07 Å (0.2 Å in a flexible network, if its bonds match), and the main spins and their couplings within 15%, in HSE06 or on a mesh if one was run. Spins and tensors are averaged over it, since the supercell and its k-point often have less symmetry than the defect. Where they split like nuclei by more than that, the group found is too low. A shell is the nuclei of one element that lie about as far from the defect's middle and whose principal values match within about 5% of the largest, by symmetry or by chance. Its values are their mean, and its place, neighbours and axis are those of one of them. Only the defect's own atoms, those with the most spin and the most strongly coupled are given, and none that lies nearly as close to the defect's image in the next cell. The values are for one frozen structure, whose spin can be gathered on fewer atoms than ESR finds. A real centre that hops or tunnels between like distortions shows their average, and one on another of the host's sites may differ.", "approximate_point_group": "C1", "shells": [{"nucleus": "⁹Be", "count": 1, "role": "the defect's own", "place_Å": "-1.56 0.00 -0.18", "from_the_nearest_atom_with_the_most_spin_Å": 2.61, "neighbours": "3 N at 1.68 to 1.72 Å", "spin_on_each_atom": {"HSE06": 0.007, "DD-PBE0": 0.007, "r²SCAN": 0.004, "PBEsol": 0.008, "PBEsol on the mesh": 0.008}, "spin_in_its_sphere_in_HSE06": {"s": -0.001, "p": -0.002}, "isotropic_a_MHz": {"HSE06": 1.1, "DD-PBE0": 1.07, "r²SCAN": 1.43, "PBEsol": -0.81, "PBEsol on the mesh": -0.7}, "axial_b_MHz": {"HSE06": -0.57, "DD-PBE0": -0.57, "r²SCAN": -0.5, "PBEsol": -0.4, "PBEsol on the mesh": -0.41}, "principal_values_in_HSE06_MHz": [1.71, 1.65, -0.04], "axis_of_b_in_HSE06": "0.06 -0.02 1.00", "quadrupole_coupling_eQVzz/h_MHz": {"HSE06": 2.0, "DD-PBE0": 2.0, "r²SCAN": 1.93, "PBEsol": 1.87, "PBEsol on the mesh": 1.87}, "η_in_HSE06": 0.24}, {"nucleus": "¹⁷⁷Hf", "count": 1, "role": "the defect's own", "place_Å": "1.56 0.00 0.18", "from_the_nearest_atom_with_the_most_spin_Å": 3.78, "neighbours": "5 N at 2.01 to 2.92 Å", "spin_on_each_atom": {"HSE06": -0.001, "DD-PBE0": -0.001, "r²SCAN": -0.001, "PBEsol": 0.0, "PBEsol on the mesh": 0.0}, "spin_in_its_sphere_in_HSE06": {"d": -0.001}, "isotropic_a_MHz": {"HSE06": -0.54, "DD-PBE0": -0.53, "r²SCAN": -0.53, "PBEsol": -0.68, "PBEsol on the mesh": -0.58}, "axial_b_MHz": {"HSE06": 0.15, "DD-PBE0": 0.16, "r²SCAN": 0.19, "PBEsol": 0.28, "PBEsol on the mesh": 0.25}, "principal_values_in_HSE06_MHz": [-0.72, -0.66, -0.23], "axis_of_b_in_HSE06": "-0.60 -0.24 0.77"}, {"nucleus": "¹⁴N", "count": 1, "role": "the one with the most spin in HSE06", "place_Å": "-1.49 0.00 2.42", "neighbours": "3 Al at 1.88 to 1.89 Å", "spin_on_each_atom": {"HSE06": 0.771, "DD-PBE0": 0.769, "r²SCAN": 0.733, "PBEsol": 0.611, "PBEsol on the mesh": 0.622}, "spin_in_its_sphere_in_HSE06": {"s": 0.018, "p": 0.491}, "isotropic_a_MHz": {"HSE06": 22.6, "DD-PBE0": 22.0, "r²SCAN": 43.3, "PBEsol": 15.4, "PBEsol on the mesh": 15.9}, "core's_part_of_a_in_HSE06_MHz": -35.3, "axial_b_MHz": {"HSE06": 35.5, "DD-PBE0": 35.5, "r²SCAN": 34.4, "PBEsol": 28.0, "PBEsol on the mesh": 28.6}, "principal_values_in_HSE06_MHz": [93.7, -13.0, -13.0], "axis_of_b_in_HSE06": "-0.02 0.01 1.00", "quadrupole_coupling_eQVzz/h_MHz": {"HSE06": 5.7, "DD-PBE0": 5.69, "r²SCAN": 5.41, "PBEsol": 4.52, "PBEsol on the mesh": 4.6}, "η_in_HSE06": 0.01}, {"nucleus": "²⁷Al", "count": 1, "place_Å": "0.09 -0.95 2.82", "from_the_nearest_atom_with_the_most_spin_Å": 1.88, "neighbours": "4 N at 1.87 to 1.89 Å", "spin_on_each_atom": {"HSE06": -0.001, "DD-PBE0": -0.001, "r²SCAN": -0.003, "PBEsol": 0.001, "PBEsol on the mesh": 0.001}, "spin_in_its_sphere_in_HSE06": {"s": -0.003, "p": -0.005, "d": 0.004}, "isotropic_a_MHz": {"HSE06": -28.0, "DD-PBE0": -27.8, "r²SCAN": -28.0, "PBEsol": -21.5, "PBEsol on the mesh": -22.0}, "axial_b_MHz": {"HSE06": 1.14, "DD-PBE0": 1.14, "r²SCAN": 0.87, "PBEsol": 0.89, "PBEsol on the mesh": 0.93}, "principal_values_in_HSE06_MHz": [-29.5, -28.8, -25.7], "axis_of_b_in_HSE06": "0.88 -0.47 0.01", "quadrupole_coupling_eQVzz/h_MHz": {"HSE06": -3.71, "DD-PBE0": -3.72, "r²SCAN": -3.49, "PBEsol": -3.41, "PBEsol on the mesh": -3.43}, "η_in_HSE06": 0.31}, {"nucleus": "²⁷Al", "count": 1, "place_Å": "-1.49 1.86 2.77", "from_the_nearest_atom_with_the_most_spin_Å": 1.89, "neighbours": "4 N at 1.87 to 1.90 Å", "spin_on_each_atom": {"HSE06": -0.002, "DD-PBE0": -0.002, "r²SCAN": -0.004, "PBEsol": 0.0, "PBEsol on the mesh": 0.0}, "spin_in_its_sphere_in_HSE06": {"s": -0.003, "p": -0.005, "d": 0.004}, "isotropic_a_MHz": {"HSE06": -27.8, "DD-PBE0": -27.6, "r²SCAN": -27.7, "PBEsol": -21.9, "PBEsol on the mesh": -21.8}, "axial_b_MHz": {"HSE06": 1.08, "DD-PBE0": 1.08, "r²SCAN": 0.79, "PBEsol": 0.77, "PBEsol on the mesh": 0.81}, "principal_values_in_HSE06_MHz": [-29.3, -28.5, -25.6], "axis_of_b_in_HSE06": "0.01 1.00 0.04", "quadrupole_coupling_eQVzz/h_MHz": {"HSE06": 4.84, "DD-PBE0": 4.84, "r²SCAN": 4.6, "PBEsol": 4.53, "PBEsol on the mesh": 4.55}, "η_in_HSE06": 0.34}, {"nucleus": "²⁷Al", "count": 1, "place_Å": "-3.10 -0.92 2.77", "from_the_nearest_atom_with_the_most_spin_Å": 1.89, "neighbours": "4 N at 1.87 to 1.90 Å", "spin_on_each_atom": {"HSE06": -0.002, "DD-PBE0": -0.002, "r²SCAN": -0.003, "PBEsol": 0.0, "PBEsol on the mesh": 0.0}, "spin_in_its_sphere_in_HSE06": {"s": -0.003, "p": -0.005, "d": 0.004}, "isotropic_a_MHz": {"HSE06": -27.4, "DD-PBE0": -27.2, "r²SCAN": -27.2, "PBEsol": -21.2, "PBEsol on the mesh": -21.6}, "axial_b_MHz": {"HSE06": 1.06, "DD-PBE0": 1.06, "r²SCAN": 0.77, "PBEsol": 0.76, "PBEsol on the mesh": 0.79}, "principal_values_in_HSE06_MHz": [-28.8, -28.0, -25.3], "axis_of_b_in_HSE06": "0.87 0.49 -0.03", "quadrupole_coupling_eQVzz/h_MHz": {"HSE06": 5.13, "DD-PBE0": 5.13, "r²SCAN": 4.89, "PBEsol": 4.84, "PBEsol on the mesh": 4.83}, "η_in_HSE06": 0.28}, {"nucleus": "¹⁴N", "count": 1, "place_Å": "-3.05 -0.89 4.67", "from_the_nearest_atom_with_the_most_spin_Å": 2.87, "neighbours": "4 Al at 1.89 to 1.90 Å", "spin_on_each_atom": {"HSE06": 0.045, "DD-PBE0": 0.045, "r²SCAN": 0.051, "PBEsol": 0.06, "PBEsol on the mesh": 0.06}, "spin_in_its_sphere_in_HSE06": {"s": 0.002, "p": 0.033}, "isotropic_a_MHz": {"HSE06": 3.82, "DD-PBE0": 3.75, "r²SCAN": 4.79, "PBEsol": 2.62, "PBEsol on the mesh": 2.5}, "core's_part_of_a_in_HSE06_MHz": -2.44, "axial_b_MHz": {"HSE06": 2.61, "DD-PBE0": 2.63, "r²SCAN": 2.92, "PBEsol": 3.17, "PBEsol on the mesh": 3.18}, "principal_values_in_HSE06_MHz": [9.04, 1.23, 1.18], "axis_of_b_in_HSE06": "-0.51 -0.30 0.80", "quadrupole_coupling_eQVzz/h_MHz": {"HSE06": 0.18, "DD-PBE0": 0.18, "r²SCAN": 0.22, "PBEsol": 0.3, "PBEsol on the mesh": 0.28}, "η_in_HSE06": 0.56}, {"nucleus": "¹⁴N", "count": 1, "place_Å": "-1.49 1.80 4.67", "from_the_nearest_atom_with_the_most_spin_Å": 2.88, "neighbours": "4 Al at 1.89 to 1.90 Å", "spin_on_each_atom": {"HSE06": 0.045, "DD-PBE0": 0.046, "r²SCAN": 0.052, "PBEsol": 0.061, "PBEsol on the mesh": 0.06}, "spin_in_its_sphere_in_HSE06": {"s": 0.002, "p": 0.034}, "isotropic_a_MHz": {"HSE06": 3.76, "DD-PBE0": 3.69, "r²SCAN": 4.77, "PBEsol": 2.59, "PBEsol on the mesh": 2.43}, "core's_part_of_a_in_HSE06_MHz": -2.47, "axial_b_MHz": {"HSE06": 2.64, "DD-PBE0": 2.64, "r²SCAN": 2.97, "PBEsol": 3.26, "PBEsol on the mesh": 3.18}, "principal_values_in_HSE06_MHz": [9.03, 1.14, 1.1], "axis_of_b_in_HSE06": "-0.01 0.59 0.81", "quadrupole_coupling_eQVzz/h_MHz": {"HSE06": 0.23, "DD-PBE0": 0.23, "r²SCAN": 0.27, "PBEsol": 0.35, "PBEsol on the mesh": 0.3}, "η_in_HSE06": 0.46}], "agreement_between_methods": {"about": "Each is against HSE06. The overlap is 1 − Σ|s − s′|/Σ(|s| + |s′|) over all atoms, and is 1 where their spins are the same. The counts and the mean are over the shells above that have a principal value of 5 MHz or more in HSE06, and the mean is of the changes' sizes, in the principal value whose axis lies nearest to that of HSE06's largest. DD-PBE0 has nearly HSE06's share of exact exchange in this host, so their agreement is little test.", "DD-PBE0": {"overlap_of_the_atoms'_spins": 1.0, "shells_with_the_same_sign_of_a": "6 of 6", "same_strongest_shell": true, "mean_change_in_the_largest_principal_value_percent": 1}, "r²SCAN": {"overlap_of_the_atoms'_spins": 0.95, "shells_with_the_same_sign_of_a": "6 of 6", "same_strongest_shell": true, "mean_change_in_the_largest_principal_value_percent": 10}, "PBEsol": {"overlap_of_the_atoms'_spins": 0.84, "shells_with_the_same_sign_of_a": "6 of 6", "same_strongest_shell": true, "mean_change_in_the_largest_principal_value_percent": 16}}, "host_crystal": {"space_group": "P6_3mc", "primitive_cell_Å": ["3.1071 0.0000 0.0000", "-1.5536 2.6908 0.0000", "0.0000 0.0000 4.9789"], "supercell_matrix": [[-4, 0, 0], [1, -2, 2], [2, 5, 0]], "nearest_image_Å": 12.4}, "run_times": ["a rough start in PBEsol or PBEsol+U, an HSE06 relaxation, and the couplings in HSE06 and then in the three other methods, and in PBEsol on a mesh, in VASP (160 atoms): 7,415 s on 16 vCPUs (AMD EPYC)."]}